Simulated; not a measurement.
{"formula": "NbO2", "space_group": "I4_1/a", "property": "electric field gradients and quadrupole couplings", "method": {"name": "r²SCAN", "program": "dft", "known_error": "In our tests on 74 crystals, 83 quadrupole couplings of various elements lay typically 10% from the measured ones, and within 25% four times in five, though small ones can be far off."}, "notes": ["The gradients are for atoms at rest. Vzz is the tensor's principal value of largest size. A coupling is the size of eQVzz/h, for the isotope's tabulated quadrupole moment Q (Stone, IAEA, INDC(NDS)-0833, 2021). A site's number counts its element's sites in the structure's order.", "The remaining notes are on the crystal's structure and ground state.", "A crystal with this formula and space group has been made, but this one began from another, predicted structure, and needn't have the same arrangement of atoms."], "caution": "Some of these results are doubtful; see the notes after them.", "structure": {"origin_choice": 2, "cell": {"a": 9.688, "c": 5.991}, "sites": [["Nb", "16f", 0.0115, 0.0078, 0.2767], ["O", "16f", 0.1027, 0.4012, 0.0078], ["O", "16f", 0.1094, 0.3851, 0.4868]], "relaxed_in": "r²SCAN", "starting_structure": "a calculated one from the Open Quantum Materials Database"}, "values": {"sites": {"Nb": {"Vzz_1e21_V_per_m2": -3.25, "asymmetry": 0.82, "Vzz_axis": "at 44° to its shortest bond (to O)", "isotope": "93Nb", "quadrupole_coupling_size_MHz": 25.1, "highest_NQR_line_MHz": 3.95}, "O1": {"Vzz_1e21_V_per_m2": -2.34, "asymmetry": 0.74, "isotope": "17O", "quadrupole_coupling_size_MHz": 1.45, "highest_NQR_line_MHz": 0.4}, "O2": {"Vzz_1e21_V_per_m2": -1.66, "asymmetry": 0.61, "isotope": "17O", "quadrupole_coupling_size_MHz": 1.02, "highest_NQR_line_MHz": 0.289}}}, "ground_state": {"method": "r²SCAN", "program": "dft", "energy_above_hull_meV_per_atom": 0, "magnetic_order": "none"}, "notes_on_the_results": {"notes": ["By Löwdin's projections, Nb's d orbitals hold 3.27 electrons, and dxy + dx²−y² − (dxz + dyz)/2 − dz² is −0.06, with z along the axis of Vzz. These counts move charge from anions to cations, so they compare only between sites with like neighbours, and to about 0.03 electron. A positive imbalance makes Vzz more positive, but uneven p orbitals, which aren't counted, often outweigh it.", "Where the asymmetry is near 1, Vzz's sign and axis say little.", "The remaining notes are on the crystal's structure and ground state.", "At its size, the gap in r²SCAN is typically 20 to 40% too narrow, by our tests, and can be under half the real one."]}, "run_times": {"this_property": ["r²SCAN single point with electric field gradients (24 atoms, 160 k-points): 4 s on 16 vCPUs (AMD EPYC).", "r²SCAN single point (24 atoms, 160 k-points): 7 s on 16 vCPUs (AMD EPYC).", "Together these used 2.9 vCPU-minutes."]}}